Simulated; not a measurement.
{"formula": "Ca3Ge4", "space_group": "P6_3/m", "property": "doping limits", "method": {"name": "r²SCAN supercells of the charged native defects, at one k-point, corrected for their size, and set against HSE06's band edges", "program": "VASP 6.6.1, with our DFT code for the band edges and the permittivity, and pydefect 0.10.1 for the correction", "known_error": "Where two crystals' limits differed by 0.75 eV or more, the one with the lower value had reached the higher measured carrier density in 26 of 26 p-type pairs, mostly against three oxides, and 36 of 47 n-type ones, and in wide gaps the limits can be too hopeful by 0.7 eV or more."}, "notes": ["A limit is the Fermi level at which the first of these native defects costs nothing, and says nothing of whether a dopant dissolves or is shallow."], "caution": "Some of these results are doubtful; see the notes after them.", "structure": {"cell": {"a": 8.711, "c": 15.166}, "sites": [["Ca", "2a", 0, 0, 0.25], ["Ca", "2b", 0, 0, 0], ["Ca", "2c", "1/3", "2/3", 0.25], ["Ca", "12i", 0.0914, 0.4252, 0.5997], ["Ge", "2d", "2/3", "1/3", 0.25], ["Ge", "4f", "1/3", "2/3", 0.0526], ["Ge", "6h", 0.3697, 0.0563, 0.25], ["Ge", "12i", 0.0897, 0.3462, 0.1049]], "relaxed_in": "r²SCAN", "starting_structure": "a calculated one from the Materials Project"}, "values": {"host_band_gap_eV": 0.7, "p_type_limit_above_valence_band_eV": -0.25, "n_type_limit_below_conduction_band_eV": -0.25, "growth_for_these_limits": "the only one that competing phases leave"}, "ground_state": {"method": "r²SCAN", "program": "our DFT code", "energy_above_hull_meV_per_atom": 13, "magnetic_order": "none"}, "notes_on_the_results": {"notes": ["The limits are from vacancies of Ca and Ge; interstitial Ca and Ge; the antisites Ca on Ge and Ge on Ca. Of the sites of Ca and Ge, only three each were calculated. Net charges are in brackets, with any spin. The elements' usual charges are no guide here, so each is taken with its electrons paired at growing charges of both signs, up to one that is too great for it, and beyond 4 only as far as its ions' full charges lead. One that involves only Ca keeps its usual charge, though. Unpaired electrons are tried where one of those states has a level for them. A listed state needn't be the defect's stable one anywhere in the gap, and at a high charge may include carriers that the host traps beside it. A defect that rebuilds its bonds in a way that wasn't calculated may cost less, which would make a limit too hopeful. The supercell has 126 atoms, and its images lie 15.1 Å apart. There, at one mean-value k-point, away from Γ, VASP relaxed 108 defect structures with PBEsol, and then, with r²SCAN, each defect's best at each charge that it held. A relaxation stops, often at its first step in the second functional, once it is predicted to gain under 4 meV more in the first or 8 meV in the second, and that gain is counted. One that runs out of steps may have up to 50 meV left. The size correction (after Kumagai and Oba) uses a static permittivity of 26 to 30 by axis, from our DFT code's perturbation theory with r²SCAN. That functional gives this crystal a direct gap of only 0.53 eV, so the permittivity is a rough one, from a coarse k-mesh that avoids the points of high symmetry.", "Aligned by the mean electrostatic potential, HSE06's valence-band top lies 0.10 eV below r²SCAN's, and its conduction-band bottom 0.12 eV above r²SCAN's, whose gap is 0.48 eV with the supercell's settings. The chemical potentials are bounded by the crystal's competing phases, calculated in our DFT code with r²SCAN at 0 K. Any lower form of its own formula is ignored. These energies put the crystal 13 meV per atom above its competing phases of other formulas, which is within the functional's error, so it is taken as level with them, which narrows the chemical potentials' range or fixes them.", "p-type limit: −0.25 eV, counted from the valence-band top into the gap, and so inside the band. Only with the Fermi level there would interstitial Ge (4+) cost nothing. By HSE06's edges that is too near the edge to tell whether p-type doping is hindered. This is with chemical potentials, counted from the elements at 0 K, of −1.35 eV for Ca and −0.17 eV for Ge, in equilibrium with solid CaGe from the Materials Project and solid CaGe₂ from the Materials Project.", "In that growth, with the Fermi level at the valence-band top, the formation energies, in the order in which the donors would pin it, are 1.02 eV for interstitial Ge (4+), 1.01 eV for interstitial Ge (3+, spin 1/2), 0.95 eV for interstitial Ge (2+), 1.03 eV for the Ge vacancy (2+), 3.55 eV for Ca on Ge (6+), 3.13 eV for Ca on Ge (5+, spin 1/2), 3.04 eV for Ca on Ge (4+), 2.79 eV for Ca on Ge (3+, spin 1/2), 1.97 eV for interstitial Ca (2+), 1.02 eV for the Ge vacancy (+, spin 1/2), 2.54 eV for Ca on Ge (2+, spin 1) and 2.48 eV for Ca on Ge (+, spin 1/2). Where a defect costs more at a greater charge, by these energies it never takes that charge with the Fermi level in the gap. Interstitial Ge (4+) has 5 Ge at 2.61 to 2.97 Å and 4 Ca at 2.92 to 2.99 Å.", "n-type limit: −0.25 eV, counted from the conduction-band bottom into the gap, and so inside the band. Only with the Fermi level there would the Ge vacancy (2−) cost nothing. By HSE06's edges that is too near the edge to tell whether n-type doping is hindered. This is in the same growth.", "In that growth, with the Fermi level at the conduction-band bottom, the formation energies, in the order in which the acceptors would pin it, are 0.50 eV for the Ge vacancy (2−), 0.88 eV for the Ca vacancy (2−), 0.78 eV for the Ge vacancy (−, spin 1/2), 1.85 eV for Ge on Ca (2−) and 1.75 eV for Ge on Ca (−, spin 1/2). Where a defect costs more at a greater charge, by these energies it never takes that charge with the Fermi level in the gap. Around the Ge vacancy (2−), its 3 nearest Ge (at first 2.50 Å away) move about 0.15 Å inwards.", "The Ge vacancy (4+), the Ge vacancy (3+), Ge on Ca (2+) and Ge on Ca (+) are left out, since each doesn't hold that charge here, and takes electrons from the valence band or from distant atoms. The Ge vacancy (4−), the Ge vacancy (3−), interstitial Ge (2−), interstitial Ge (−), Ca on Ge (2−), Ca on Ge (−), Ge on Ca (4−) and Ge on Ca (3−) are left out, since each doesn't hold that charge here, and gives electrons to the conduction band or to distant atoms. Whether a defect holds a charge was tested only in PBEsol or r²SCAN, so a state that is left out might be held with the Fermi level between r²SCAN's band edge and HSE06's. Both limits lie beyond r²SCAN's own band edges, so such a state could pin the Fermi level sooner. A hole or an electron in a wide orbital that is made of a band's own states is taken to move with that band's edge from r²SCAN to HSE06. The formation energies above include that change, which is 0.20 eV for the Ge vacancy (2+), 0.10 eV for the Ge vacancy (+, spin 1/2), 0.20 eV for Ca on Ge (2+, spin 1), 0.20 eV for Ca on Ge (4+), 0.20 eV for Ca on Ge (6+), 0.10 eV for Ca on Ge (+, spin 1/2), 0.10 eV for Ca on Ge (3+, spin 1/2), 0.10 eV for Ca on Ge (5+, spin 1/2), 0.25 eV for Ge on Ca (2−) and 0.12 eV for Ge on Ca (−, spin 1/2).", "The remaining notes are on the crystal's structure and ground state.", "Learned potentials relaxed some other structures of this formula and put them higher, and DFT didn't calculate them, so one may still be lower.", "In r²SCAN, a gap as narrow as this crystal's is often half the real one, or less."]}, "run_times": {"this_property": ["Our DFT code, r²SCAN single point (42 atoms, 18 k-points): 36 s on 4 vCPUs (Intel Xeon).", "Our DFT code, HSE06 single point with band energies (42 atoms, 2×2×2 k-mesh, bands at 3 k-points): 6.2 min on 32 vCPUs (Intel Xeon).", "Our DFT code, r²SCAN single point with band energies (42 atoms, 32 k-points, bands at 4 k-points): 17 s on 16 vCPUs (AMD EPYC).", "Our DFT code, r²SCAN DFPT permittivity and Born charges with their ground state (42 atoms, 18 k-points): 22 min on 16 vCPUs (AMD EPYC).", "Our DFT code, r²SCAN DFPT Γ-point phonons with their ground state (42 atoms, 18 k-points): 5.1 h on 16 vCPUs (AMD EPYC).", "pydefect, finite-size charge corrections, 126 runs: 2 to 4 s each on 4 vCPUs, summing to 5.9 min.", "Its runs, timed or not, include those on the perfect crystal, and any on an element, but not those behind its hull of competing phases."]}}